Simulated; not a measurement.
{"formula": "Mn4Nb2O9", "space_group": "P-3c1", "property": "the electronic and static permittivities, Born charges and optical vibrations at Γ", "method": {"name": "the dielectric response, starting from the crystal as relaxed in PBE0", "program": "our DFT code", "run_in": "PBE0", "as_run": ["Our DFT code calculated the response to a field and the vibrations at Γ by perturbation theory in PBE0, for the relaxed crystal, in its magnetic order. The force constants come from a coarser k-mesh than usual, on which soft polar vibrations come out too soft."], "by_quantity": ["birefringence: PBE0, of the electrons alone, at long wavelengths; in size", "refractive index: PBE0, of the electrons alone, at long wavelengths"], "in_general": "Perturbation theory gives the electronic permittivity and, except in most magnets, the Born charges. Where it can't take the ground state's functional, another stands in. Harmonic vibrations give the ions' part. Against measurements, r²SCAN's electronic permittivity was typically 5% off (HSE06's 2%), at worst 31% high or 66% low, and the top frequency 3%. Across 120 crystals, r²SCAN's static permittivity was typically 4% off below 20, and 21% above. Our DFT code gives the electrons' response and force constants. A repeat uses VASP. Our own scripts take slopes where runs give only forces or Berry phases, impose symmetry and sum rules, find the modes, and apply Gonze and Lee's formulas."}, "notes": ["Our DFT code calculated the response to a field and the vibrations at Γ by perturbation theory in PBE0, for the relaxed crystal, in its magnetic order. The force constants come from a coarser k-mesh than usual, on which soft polar vibrations come out too soft."], "values": {"electronic_permittivity": 4.53, "static_permittivity": 18.5, "refractive_index": 2.128, "birefringence": 0.076, "lowest_optical_vibration_at_Γ_in_cm⁻¹": 67, "highest_vibration_at_Γ_without_the_longitudinal_shift_in_cm⁻¹": 789, "highest_vibration_at_Γ_with_the_longitudinal_shift_in_cm⁻¹": 789}, "structure": {"cell": {"a": 5.309, "c": 14.309}, "sites": [["Mn", "4d", "1/3", "2/3", 0.018], ["Mn", "4d", "1/3", "2/3", 0.3014], ["Nb", "4c", 0, 0, 0.1425], ["O", "6f", 0.2772, 0, 0.25], ["O", "12g", 0.0265, 0.3338, 0.9138]], "relaxed_in": "PBE0", "starting_structure": "a measured one from the Crystallography Open Database"}, "notes_on_the_results": {"notes": ["Electronic permittivity ε∞, with the ions held: 4.64 in the plane of a and b and 4.31 along c, with a mean of 4.53. Well below the gap and above the vibrations, the mean gives a refractive index of 2.128, and the birefringence is 0.076, with the lower index for a field along c.", "Born charges in e, as means over directions: Mn1 +2.74, Mn2 +2.39 (principal values +1.82, +2.68 and +2.68), Nb +5.76, O1 −2.42 (principal values −2.99, −2.67 and −1.60), O2 −2.42 (principal values −4.10, −1.78 and −1.38).", "Static permittivity, with the ions free and the cell held: 17.7 in the plane of a and b and 20.1 along c, with a mean of 18.5. Of the 14.0 that the ions add to the mean, 2.00 comes from the vibration at 231 cm⁻¹ (kinetic energy 61% Mn and 37% O), 1.93 from that at 272 cm⁻¹ (70% O and 28% Nb) and 1.66 from that at 207 cm⁻¹ (85% Mn and 15% O). The lowest vibration that adds 0.1 or more is at 67 cm⁻¹ (44% Mn, 35% Nb and 21% O), and adds 0.28. The polar vibrations' mean frequency, weighted by what each adds and taken over inverse squares, is 209 cm⁻¹.", "Optical vibrations at Γ, without the longitudinal shift, run from 67 to 789 cm⁻¹, and number 87. The lowest one's kinetic energy is 44% Mn, 35% Nb and 21% O, and the highest one's 95% O. With the field that a long polar wave brings, the polar vibrations reach 774 cm⁻¹ at most, so the highest frequency is still the 789 of one that isn't polar."]}, "run_times": {"this_calculation": ["Our DFT code, PBE0 DFPT Γ-point phonons with their ground state (30 atoms, 36 k-points, spin-polarised): 3.4 h on 32 vCPUs (Intel Xeon).", "Our DFT code, PBE0 single point (30 atoms, 36 k-points, spin-polarised): 83 s on 16 vCPUs (AMD EPYC).", "Our DFT code, PBE0 DFPT permittivity and Born charges with their ground state (30 atoms, 36 k-points, spin-polarised): 25 min on 32 vCPUs (Intel Xeon).", "Together these used 124 vCPU-hours."]}}